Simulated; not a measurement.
{"series": "the step X–H + H in a bond of the channel → bare X + H₂, in a cell of charge −1 (X is the site's own atom), at the dangling bonds in a stack of SiO₂ on strained Si₀.₅Ge₀.₅(001)", "what_changes": "the site", "about": "These values are gathered from the members' own records, and the series may have further members that aren't given here. A pair of members is compared in the methods that have both. The methods disagree on it if two put it in opposite orders, each by more than any stated margin, and it's otherwise too close to tell if one is within that margin. Signs are counted likewise. A percentage is null where the mean size is within the margin. Agreement between methods doesn't show that they're right.", "quantities": [{"quantity": "the barrier from the start, in eV", "methods_and_checks": ["Plane-wave PAW DFT, with waves that fade out about a cutoff of 510 eV and end at 561, the one k-point (¼, ¼, ¼) and 0.01 eV of Gaussian smearing. A learned potential proposed each route, and r²SCAN and HSE06 each relaxed its ends and its elastic band, unless a member's note says otherwise. The other hybrids are single points on HSE06's path, and the other functionals on r²SCAN's. Each member has its own lowest route, so the partner atoms can differ, as well as what the series changes. A route has a start and an end. Each is this route's own local minimum, with the reactants or the products side by side, and their lowest form can lie well under it. A site alone was relaxed once from the clean stack's structure, with no search for lower forms. Against 10 measured activation energies of H₂'s reaction with dangling bonds and of the H's loss, with zero-point terms, HSE06 was 0.35 eV off on average (16% of their size). That missed our marks, but beat predicting no change between like cases. The others' mean misses were: HISS 0.36 eV (17%), r²SCAN 0.39 eV (18%). At the Si and Ge of a channel, its barriers counted from H₂ in the gas were on average 0.33 eV too low (21%), and its energies to free an H atom 0.48 eV too high (18%). Some of the measured barriers count from H₂ dissolved in the oxide, which could move that first error by 0.1 eV (6%) either way. Those are all in Si, SiGe, SiC or SiO₂, and no other material's, passivant's or step's energy was checked. For SiO₂ on strained Si₀.₅Ge₀.₅(001), the HSE06 barrier for electrons from Si₀.₅Ge₀.₅ into amorphous SiO₂, as a mean over its interfaces, is 0.70 eV (23%) under one laboratory's measurement. On SiO₂ on strained Si₀.₅Ge₀.₅(001): The disorder of so small a cell leaves a built-in field of about 0.5 V/nm in the film, in HSE06, which shifts its levels with depth."], "members": [{"member": "a dangling bond on Si, backed by one Ge, one O and one Si, at H111, 0.7 Å into the Si₀.₅Ge₀.₅ from interface 2, strained Si₀.₅Ge₀.₅(001) under SiO₂", "note": "In HSE06 and r²SCAN H210 starts on Si12 alone, and not midway in a bond. In r²SCAN another route's end, with the products placed otherwise, lies 0.17 eV under this one's, so the barrier from there is that much higher.", "HSE06": 1.21, "HISS": 1.38, "r²SCAN": 1.13}, {"member": "a dangling bond on Si, backed by two Si and one Ge (a centre of the Pb family), at H106, 0.9 Å into the Si₀.₅Ge₀.₅ from interface 1, strained Si₀.₅Ge₀.₅(001) under SiO₂", "note": "In HSE06 and r²SCAN H210 starts on Si90 alone, and not midway in a bond. In r²SCAN another route's end, with the products placed otherwise, lies 0.05 eV under this one's, so the barrier from there is that much higher.", "HSE06": 0.92, "HISS": 1.11, "r²SCAN": 0.81}, {"member": "a dangling bond on Si, backed by two Si and one Ge (a model of the Pb1 centre), at H109, 1.0 Å into the Si₀.₅Ge₀.₅ from interface 1, strained Si₀.₅Ge₀.₅(001) under SiO₂", "note": "In HSE06 and r²SCAN H210 starts on Si99 alone, and not midway in a bond. In r²SCAN another route's end, with the products placed otherwise, lies 0.17 eV under this one's, so the barrier from there is that much higher.", "HSE06": 1.25, "HISS": 1.45, "r²SCAN": 1.14}], "agreement": {"margin": 0.05, "all methods": {"on_each_member's_sign": {"agree": 3, "disagree": 0}, "on_each_pair's_order": {"agree": 2, "disagree": 0, "too_close_to_tell": 1}}, "HISS against HSE06": {"on_each_member's_sign": {"agree": 3, "disagree": 0}, "on_each_pair's_order": {"agree": 2, "disagree": 0, "too_close_to_tell": 1}, "mean_difference": 0.187, "mean_absolute_difference_as_percent_of_the_mean_size": 16.6, "mean_absolute_difference_in_changes_between_members_as_percent_of_their_mean_size": 9.1}, "r²SCAN against HSE06": {"on_each_member's_sign": {"agree": 3, "disagree": 0}, "on_each_pair's_order": {"agree": 2, "disagree": 0, "too_close_to_tell": 1}, "mean_difference": -0.1, "mean_absolute_difference_as_percent_of_the_mean_size": 8.9, "mean_absolute_difference_in_changes_between_members_as_percent_of_their_mean_size": 9.1}}}, {"quantity": "the reverse barrier, in eV", "methods_and_checks": ["Plane-wave PAW DFT, with waves that fade out about a cutoff of 510 eV and end at 561, the one k-point (¼, ¼, ¼) and 0.01 eV of Gaussian smearing. A learned potential proposed each route, and r²SCAN and HSE06 each relaxed its ends and its elastic band, unless a member's note says otherwise. The other hybrids are single points on HSE06's path, and the other functionals on r²SCAN's. Each member has its own lowest route, so the partner atoms can differ, as well as what the series changes. A route has a start and an end. Each is this route's own local minimum, with the reactants or the products side by side, and their lowest form can lie well under it. A site alone was relaxed once from the clean stack's structure, with no search for lower forms. Against 10 measured activation energies of H₂'s reaction with dangling bonds and of the H's loss, with zero-point terms, HSE06 was 0.35 eV off on average (16% of their size). That missed our marks, but beat predicting no change between like cases. The others' mean misses were: HISS 0.36 eV (17%), r²SCAN 0.39 eV (18%). At the Si and Ge of a channel, its barriers counted from H₂ in the gas were on average 0.33 eV too low (21%), and its energies to free an H atom 0.48 eV too high (18%). Some of the measured barriers count from H₂ dissolved in the oxide, which could move that first error by 0.1 eV (6%) either way. Those are all in Si, SiGe, SiC or SiO₂, and no other material's, passivant's or step's energy was checked. For SiO₂ on strained Si₀.₅Ge₀.₅(001), the HSE06 barrier for electrons from Si₀.₅Ge₀.₅ into amorphous SiO₂, as a mean over its interfaces, is 0.70 eV (23%) under one laboratory's measurement. On SiO₂ on strained Si₀.₅Ge₀.₅(001): The disorder of so small a cell leaves a built-in field of about 0.5 V/nm in the film, in HSE06, which shifts its levels with depth."], "members": [{"member": "a dangling bond on Si, backed by one Ge, one O and one Si, at H111, 0.7 Å into the Si₀.₅Ge₀.₅ from interface 2, strained Si₀.₅Ge₀.₅(001) under SiO₂", "note": "In HSE06 and r²SCAN H210 starts on Si12 alone, and not midway in a bond. In r²SCAN another route's end, with the products placed otherwise, lies 0.17 eV under this one's, so the barrier from there is that much higher.", "HSE06": 0.19, "HISS": 0.25, "r²SCAN": 0.13}, {"member": "a dangling bond on Si, backed by two Si and one Ge (a centre of the Pb family), at H106, 0.9 Å into the Si₀.₅Ge₀.₅ from interface 1, strained Si₀.₅Ge₀.₅(001) under SiO₂", "note": "In HSE06 and r²SCAN H210 starts on Si90 alone, and not midway in a bond. In r²SCAN another route's end, with the products placed otherwise, lies 0.05 eV under this one's, so the barrier from there is that much higher.", "HSE06": 0.75, "HISS": 0.87, "r²SCAN": 0.7}, {"member": "a dangling bond on Si, backed by two Si and one Ge (a model of the Pb1 centre), at H109, 1.0 Å into the Si₀.₅Ge₀.₅ from interface 1, strained Si₀.₅Ge₀.₅(001) under SiO₂", "note": "In HSE06 and r²SCAN H210 starts on Si99 alone, and not midway in a bond. In r²SCAN another route's end, with the products placed otherwise, lies 0.17 eV under this one's, so the barrier from there is that much higher.", "HSE06": 1.08, "HISS": 1.26, "r²SCAN": 1.0}], "agreement": {"margin": 0.05, "all methods": {"on_each_member's_sign": {"agree": 3, "disagree": 0}, "on_each_pair's_order": {"agree": 3, "disagree": 0}}, "HISS against HSE06": {"on_each_member's_sign": {"agree": 3, "disagree": 0}, "on_each_pair's_order": {"agree": 3, "disagree": 0}, "mean_difference": 0.12, "mean_absolute_difference_as_percent_of_the_mean_size": 17.8, "mean_absolute_difference_in_changes_between_members_as_percent_of_their_mean_size": 13.5}, "r²SCAN against HSE06": {"on_each_member's_sign": {"agree": 3, "disagree": 0}, "on_each_pair's_order": {"agree": 3, "disagree": 0}, "mean_difference": -0.0633, "mean_absolute_difference_as_percent_of_the_mean_size": 9.4, "mean_absolute_difference_in_changes_between_members_as_percent_of_their_mean_size": 3.4}}}, {"quantity": "the reaction energy, in eV", "methods_and_checks": ["Plane-wave PAW DFT, with waves that fade out about a cutoff of 510 eV and end at 561, the one k-point (¼, ¼, ¼) and 0.01 eV of Gaussian smearing. A learned potential proposed each route, and r²SCAN and HSE06 each relaxed its ends and its elastic band, unless a member's note says otherwise. The other hybrids are single points on HSE06's path, and the other functionals on r²SCAN's. Each member has its own lowest route, so the partner atoms can differ, as well as what the series changes. A route has a start and an end. Each is this route's own local minimum, with the reactants or the products side by side, and their lowest form can lie well under it. A site alone was relaxed once from the clean stack's structure, with no search for lower forms. Against 10 measured activation energies of H₂'s reaction with dangling bonds and of the H's loss, with zero-point terms, HSE06 was 0.35 eV off on average (16% of their size). That missed our marks, but beat predicting no change between like cases. The others' mean misses were: HISS 0.36 eV (17%), r²SCAN 0.39 eV (18%). At the Si and Ge of a channel, its barriers counted from H₂ in the gas were on average 0.33 eV too low (21%), and its energies to free an H atom 0.48 eV too high (18%). Some of the measured barriers count from H₂ dissolved in the oxide, which could move that first error by 0.1 eV (6%) either way. Those are all in Si, SiGe, SiC or SiO₂, and no other material's, passivant's or step's energy was checked. For SiO₂ on strained Si₀.₅Ge₀.₅(001), the HSE06 barrier for electrons from Si₀.₅Ge₀.₅ into amorphous SiO₂, as a mean over its interfaces, is 0.70 eV (23%) under one laboratory's measurement. On SiO₂ on strained Si₀.₅Ge₀.₅(001): The disorder of so small a cell leaves a built-in field of about 0.5 V/nm in the film, in HSE06, which shifts its levels with depth."], "members": [{"member": "a dangling bond on Si, backed by one Ge, one O and one Si, at H111, 0.7 Å into the Si₀.₅Ge₀.₅ from interface 2, strained Si₀.₅Ge₀.₅(001) under SiO₂", "note": "In HSE06 and r²SCAN H210 starts on Si12 alone, and not midway in a bond. In r²SCAN another route's end, with the products placed otherwise, lies 0.17 eV under this one's, so the barrier from there is that much higher.", "HSE06": 1.03, "HISS": 1.13, "r²SCAN": 1.0}, {"member": "a dangling bond on Si, backed by two Si and one Ge (a centre of the Pb family), at H106, 0.9 Å into the Si₀.₅Ge₀.₅ from interface 1, strained Si₀.₅Ge₀.₅(001) under SiO₂", "note": "In HSE06 and r²SCAN H210 starts on Si90 alone, and not midway in a bond. In r²SCAN another route's end, with the products placed otherwise, lies 0.05 eV under this one's, so the barrier from there is that much higher.", "HSE06": 0.17, "HISS": 0.24, "r²SCAN": 0.11}, {"member": "a dangling bond on Si, backed by two Si and one Ge (a model of the Pb1 centre), at H109, 1.0 Å into the Si₀.₅Ge₀.₅ from interface 1, strained Si₀.₅Ge₀.₅(001) under SiO₂", "note": "In HSE06 and r²SCAN H210 starts on Si99 alone, and not midway in a bond. In r²SCAN another route's end, with the products placed otherwise, lies 0.17 eV under this one's, so the barrier from there is that much higher.", "HSE06": 0.17, "HISS": 0.19, "r²SCAN": 0.14}], "agreement": {"margin": 0.05, "all methods": {"on_each_member's_sign": {"agree": 3, "disagree": 0}, "on_each_pair's_order": {"agree": 2, "disagree": 0, "too_close_to_tell": 1}}, "HISS against HSE06": {"on_each_member's_sign": {"agree": 3, "disagree": 0}, "on_each_pair's_order": {"agree": 2, "disagree": 0, "too_close_to_tell": 1}, "mean_difference": 0.0633, "mean_absolute_difference_as_percent_of_the_mean_size": 13.9, "mean_absolute_difference_in_changes_between_members_as_percent_of_their_mean_size": 9.3}, "r²SCAN against HSE06": {"on_each_member's_sign": {"agree": 3, "disagree": 0}, "on_each_pair's_order": {"agree": 2, "disagree": 0, "too_close_to_tell": 1}, "mean_difference": -0.04, "mean_absolute_difference_as_percent_of_the_mean_size": 8.8, "mean_absolute_difference_in_changes_between_members_as_percent_of_their_mean_size": 3.5}}}]}